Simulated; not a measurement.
{"subject": "A step of wet etching: the Si–N bond of Si(NHSiH₃)₂F–NHSiH₃, attacked in water by H₃O⁺ (hydrolysis), with 3 further water molecules", "context": "The cluster is a free molecule that stands for one site of silicon nitride, with no lattice to hold it. The etchant is met in acid baths. Clusters and etchants are crossed systematically, so this needn't be a workable etch, and one step's rate isn't a film's etch rate.", "cluster_smiles": "F[Si:1](N[SiH3])(N[SiH3])[NH:2][SiH3]", "etchant_smiles": "[OH3+:3]", "numbered_atoms": "1 is the centre, 2 leaves it, and 3 or an atom like it attacks. Protons on N, O, S and halogens are free to move, so the names are of the starting forms.", "total_charge": 1, "method": {"search": "A learned potential (OrbMol-v2), with a correction for the solvent that we fitted to DFT, searched at random for the complexes, intermediates and saddles, with protons passing directly or by way of the other molecules. It kept only paths on which the named etchant breaks the named bond, though a water may bind the centre too, and which leave the cluster's other bonds whole. So an attack by another of the molecules, on another bond or on a capping group may be faster. Most of that search ran on a quicker network that we taught to copy the potential, which then refined the lowest. All structures are closed shells, so no path by way of radicals, or of the solid's own electrons and holes, was searched.", "structures_and_vibrations": "B3LYP-D4 in PySCF, in a C-PCM continuum of water with SMD's radii (but at least 2 Å for metals), then converged the lowest candidates, followed each saddle downhill to both its ends by relaxations in short steps, and gave the vibrations, by differences of its forces. Its basis is def2-SVP on H to F, and def2-TZVP on heavier atoms without the main groups' f functions, with diffuse functions on N, chalcogens and halogens. Every structure, vibration and energy here is from DFT or beyond. ", "energies": "Final energies are single points by PySCF, in the def2-TZVPD basis with density fitting, in SMD's continuum of water at 25 °C, with SMD18's radii for Br and I and at least 2 Å for each metal. Elements past Kr have def2's scalar-relativistic core potentials, and there is no other relativity, no spin–orbit coupling and no counterpoise correction. The second continuum is C-PCM, with 1.2 times the van der Waals radii (1.32 Å for H, and at least 2.4 Å for metals) and no surface tensions. The values in a vacuum are on the same structures. There most ions with two or more negative charges don't bind their last electrons, which only the basis holds in. CCSD(T) is a composite estimate of its basis limit in a vacuum, with ωB97M-V's solvation energy added: Hartree–Fock in quadruple zeta, MP2's correlation extrapolated from triple and quadruple zeta (both by PySCF), and Psi4's DLPNO-CCSD(T) less its local MP2 in triple zeta, with its normal cut-offs, but for a tight one on pairs and looser ones on triples. The bases are jun-cc-pV(n+d)Z for H, B to F and Al to Cl, cc-pwCVnZ for the d block, and aug-cc-pwCVnZ less its highest diffuse shell for the heavier p block, with core potentials from Cu on. The d block's outer cores and the heavier p block's d shells are correlated, and other cores are frozen. On 14 small reactions of ours, the local approximation was 0.014 eV (0.6% of their mean size) from canonical CCSD(T) on average, and at most 0.04 eV (3%), and bound every complex a little too weakly.", "charges_and_bond_orders": "Charges, Wiberg's bond orders (both in intrinsic atomic orbitals) and frontier levels are ωB97M-V's in SMD. Atoms are numbered by their lines in that point's own structure, and angles are in degrees.", "free_energies": "A free energy adds to each method's energy the zero-point and thermal terms of a rigid rotor and harmonic oscillator, with Grimme's free-rotor entropy for soft modes, at 1 mol/L. Each state is the lowest arrangement that was found for it, with no symmetry number or entropy of conformers, so values are for one bond. Changes of conformer and of hydrogen bonds, the moves of protons away from an intermediate's centre or within the reactants' and products' complexes, and a metal's uptake of water are all taken to be fast.", "barriers_and_rates": "The barrier is the largest rise in free energy along the path, from the separate reactants, their complex, or any intermediate that is reached before that rise's top. B3LYP-D4, with estimated thermal terms, judges which minima off the path are so reached. But where such a minimum seemed deep enough to raise the barrier, and its way in lay within about 30 kJ/mol of that top, ωB97M-V at 25 °C settles it for all methods. Every method's barrier is along the path that is lowest by ωB97M-V, which needn't be its own lowest. Rates are Eyring's, with no tunnelling or recrossing. The continuum is that of pure water at 25 °C at every temperature, which is a rough stand-in for a hot or concentrated bath, and its own entropy is counted in the energy. Bringing molecules together costs a gas's entropy here, so a barrier from the separate reactants probably grows too fast with temperature, by roughly 15 kJ/mol in 100 K, and these rates give no reliable activation energy."}, "known_errors": "These calculations missed their check against measurements, in every method. On 31 measured rates of molecules in water, ωB97M-V's barriers are 13 kJ/mol (17%) off on average, which is over a hundredfold in rate. It orders 49 of 53 clearly different pairs of molecules' rates rightly, but its differences are about as far off as the measured ones are large. Against 19 etch rates of Si, Ge and their compounds, each taken as one site's barrier, it's 27 kJ/mol (30%) off, and orders only 16 of 21 clear pairs rightly, so it doesn't predict selectivities. Its 22 activation energies are 30 kJ/mol (51%) too low on average. No molecule tested an oxidation, fluoride's attack on Si, or any bond of Si or Ge but Si–O, and nothing tested HfO₂, ZrO₂, a low-k film or any III–V compound but AlN. For Si–N bonds, ωB97M-V's barriers are 38 kJ/mol (40%) too low on average against six etch rates of silicon nitride, and they wrongly make it faster than silica in dilute HF. Water's own path also runs in such a bath, so a barrier above water's doesn't mean that this etchant slows the step. In our own tests, three new searches in place of the one, with an earlier and less thorough way of following them up, moved 102 barriers by 4 kJ/mol (6%) on average, 13 of them by over 10, and by at most 26. Converging and vibrating the structures again in a triple-zeta basis on every atom moved 21 smaller cases' barriers by 1.2 kJ/mol (1.4%) on average, and by at most 4. The forces leave out the grid's response. Adding it, on a finer grid, moved 34 structures' free energies by 0.3 kJ/mol on average (0.4% of a typical barrier), and by at most 3.", "separate_reactants": {"about": "The zero of every level is the cluster alone at 1 mol/L, and the etchant together with its waters at 1 mol/L, each in the continuum.", "cluster": {"centre": "Si2", "centre's_charge": 1.86, "centre's_neighbours": [{"atoms": "Si2–N7", "group": "NH(Si), which leaves", "length_ang": 1.703, "bond_order": 0.79, "charge": -1.2, "hydrogen_bonds_accepted": 0}, {"atoms": "Si2–F1", "group": "F", "length_ang": 1.627, "bond_order": 0.61, "charge": -0.59, "hydrogen_bonds_accepted": 0, "angle_from_the_leaving_atom": 109}, {"atoms": "Si2–N3", "group": "NH(Si)", "length_ang": 1.703, "bond_order": 0.79, "charge": -1.2, "hydrogen_bonds_accepted": 0, "angle_from_the_leaving_atom": 111}, {"atoms": "Si2–N5", "group": "NH(Si)", "length_ang": 1.704, "bond_order": 0.79, "charge": -1.2, "hydrogen_bonds_accepted": 0, "angle_from_the_leaving_atom": 110}], "highest_filled_eV": -10.02, "lowest_empty_eV": 0.86}, "etchant_with_its_waters": {"molecules": "H₃O⁺ + 3 H₂O", "highest_filled_eV": -12.24, "imaginary_modes_counted_as_real_per_cm": ["30i"]}}, "mechanism": "associative: the centre takes a new group, and the bond breaks afterwards", "lowest_path_found": [{"point": "the reactants' complex", "molecules": "Si₄H₁₂N₃F + H₃O⁺ + 3 H₂O", "free_energy_at_25_C_kJ_per_mol": {"ωB97M-V": 35.0, "PBE0-D3(BJ)": 28.8, "r²SCAN-D4": 31.0, "LC-ωPBE-D3(BJ)": 35.1, "CCSD(T)": 37.5, "ωB97M-V in C-PCM": 40.6}, "centre": "Si2", "centre's_charge": 1.84, "centre's_neighbours": [{"atoms": "Si2–N7", "group": "NH(Si), which leaves", "length_ang": 1.696, "bond_order": 0.8, "charge": -1.2, "hydrogen_bonds_accepted": 0}, {"atoms": "Si2–F1", "group": "F", "length_ang": 1.636, "bond_order": 0.59, "charge": -0.57, "hydrogen_bonds_accepted": 1, "angle_from_the_leaving_atom": 109}, {"atoms": "Si2–N3", "group": "NH(Si)", "length_ang": 1.702, "bond_order": 0.81, "charge": -1.19, "hydrogen_bonds_accepted": 0, "angle_from_the_leaving_atom": 112}, {"atoms": "Si2–N5", "group": "NH(Si)", "length_ang": 1.716, "bond_order": 0.77, "charge": -1.18, "hydrogen_bonds_accepted": 1, "angle_from_the_leaving_atom": 109}]}, {"point": "saddle 1", "what": "Between the two ends of its descents, Si2–O11 forms.", "unstable_mode_per_cm": "50i", "that_mode_mostly_changes": ["Si2–O11"], "free_energy_at_25_C_kJ_per_mol": {"ωB97M-V": 46.6, "PBE0-D3(BJ)": 49.2, "r²SCAN-D4": 48.4, "LC-ωPBE-D3(BJ)": 50.2, "CCSD(T)": 46.7, "ωB97M-V in C-PCM": 43.8}, "energy_without_thermal_terms_by_ωB97M-V_kJ_per_mol": -18.6, "centre": "Si2", "centre's_charge": 1.86, "centre's_neighbours": [{"atoms": "Si2–N7", "group": "NH(Si), which leaves", "length_ang": 1.687, "bond_order": 0.83, "charge": -1.19, "hydrogen_bonds_accepted": 0}, {"atoms": "Si2–F1", "group": "F", "length_ang": 1.621, "bond_order": 0.61, "charge": -0.58, "hydrogen_bonds_accepted": 0, "angle_from_the_leaving_atom": 104}, {"atoms": "Si2–N3", "group": "NH₂(Si)", "length_ang": 1.82, "bond_order": 0.56, "charge": -0.97, "hydrogen_bonds_accepted": 0, "angle_from_the_leaving_atom": 110}, {"atoms": "Si2–N5", "group": "NH(Si)", "length_ang": 1.685, "bond_order": 0.85, "charge": -1.18, "hydrogen_bonds_accepted": 0, "angle_from_the_leaving_atom": 123}, {"atoms": "Si2–O11", "group": "OH₂", "length_ang": 2.744, "bond_order": 0.08, "charge": -0.79, "hydrogen_bonds_accepted": 0, "angle_from_the_leaving_atom": 79}]}, {"point": "intermediate 1", "what": "an adduct", "molecules": "Si₄H₁₅N₃OF⁺ + 3 H₂O", "free_energy_at_25_C_kJ_per_mol": {"ωB97M-V": 23.9, "PBE0-D3(BJ)": 28.7, "r²SCAN-D4": 24.4, "LC-ωPBE-D3(BJ)": 26.1, "CCSD(T)": 26.4, "ωB97M-V in C-PCM": 23.9}, "energy_without_thermal_terms_by_ωB97M-V_kJ_per_mol": -54.0, "note": "It's the same molecule as intermediate 2, but for its conformer and any protons away from the centre, with a like group named as the one that leaves. So no saddle need be crossed between them.", "centre": "Si2", "centre's_charge": 1.79, "centre's_neighbours": [{"atoms": "Si2–N7", "group": "NH(Si), which leaves", "length_ang": 1.711, "bond_order": 0.81, "charge": -1.17, "hydrogen_bonds_accepted": 0}, {"atoms": "Si2–F1", "group": "F", "length_ang": 1.716, "bond_order": 0.46, "charge": -0.6, "hydrogen_bonds_accepted": 0, "angle_from_the_leaving_atom": 92}, {"atoms": "Si2–N3", "group": "NH₂(Si)", "length_ang": 1.876, "bond_order": 0.52, "charge": -0.95, "hydrogen_bonds_accepted": 0, "angle_from_the_leaving_atom": 114}, {"atoms": "Si2–N5", "group": "NH(Si)", "length_ang": 1.712, "bond_order": 0.81, "charge": -1.17, "hydrogen_bonds_accepted": 0, "angle_from_the_leaving_atom": 131}, {"atoms": "Si2–O11", "group": "OH₂", "length_ang": 1.893, "bond_order": 0.42, "charge": -0.71, "hydrogen_bonds_accepted": 0, "angle_from_the_leaving_atom": 90}]}, {"point": "intermediate 2", "what": "an adduct", "molecules": "Si₄H₁₅N₃OF⁺ + 3 H₂O", "free_energy_at_25_C_kJ_per_mol": {"ωB97M-V": 24.0, "PBE0-D3(BJ)": 27.0, "LC-ωPBE-D3(BJ)": 24.5, "CCSD(T)": 25.9, "ωB97M-V in C-PCM": 26.8}, "energy_without_thermal_terms_by_ωB97M-V_kJ_per_mol": -53.2, "note": "It's the same molecule as intermediate 1, but for its conformer and any protons away from the centre, with a like group named as the one that leaves. So no saddle need be crossed between them.", "centre": "Si2", "centre's_charge": 1.8, "centre's_neighbours": [{"atoms": "Si2–N7", "group": "NH₂(Si), which leaves", "length_ang": 1.877, "bond_order": 0.51, "charge": -0.94, "hydrogen_bonds_accepted": 0}, {"atoms": "Si2–F1", "group": "F", "length_ang": 1.719, "bond_order": 0.47, "charge": -0.62, "hydrogen_bonds_accepted": 0, "angle_from_the_leaving_atom": 88}, {"atoms": "Si2–N3", "group": "NH(Si)", "length_ang": 1.714, "bond_order": 0.81, "charge": -1.17, "hydrogen_bonds_accepted": 0, "angle_from_the_leaving_atom": 114}, {"atoms": "Si2–N5", "group": "NH(Si)", "length_ang": 1.717, "bond_order": 0.8, "charge": -1.17, "hydrogen_bonds_accepted": 0, "angle_from_the_leaving_atom": 113}, {"atoms": "Si2–O12", "group": "OH₂", "length_ang": 1.849, "bond_order": 0.45, "charge": -0.72, "hydrogen_bonds_accepted": 0, "angle_from_the_leaving_atom": 89}], "imaginary_modes_counted_as_real_per_cm": ["53i"]}, {"point": "saddle 2", "what": "Between the two ends of its descents, H31 moves from O11 to O12.", "unstable_mode_per_cm": "504i", "that_mode_mostly_changes": ["O12–H31", "O11–H31"], "free_energy_at_25_C_kJ_per_mol": {"ωB97M-V": 31.7, "PBE0-D3(BJ)": 31.7, "r²SCAN-D4": 23.0, "LC-ωPBE-D3(BJ)": 32.4, "ωB97M-V in C-PCM": 37.2}, "energy_without_thermal_terms_by_ωB97M-V_kJ_per_mol": -41.6, "note": "By ωB97M-V, with the thermal terms, it lies under a neighbouring minimum, and so is no barrier from that side.", "centre": "Si2", "centre's_charge": 1.8, "centre's_neighbours": [{"atoms": "Si2–N7", "group": "NH₂(Si), which leaves", "length_ang": 2.023, "bond_order": 0.41, "charge": -0.93, "hydrogen_bonds_accepted": 0}, {"atoms": "Si2–F1", "group": "F", "length_ang": 1.709, "bond_order": 0.48, "charge": -0.61, "hydrogen_bonds_accepted": 0, "angle_from_the_leaving_atom": 175}, {"atoms": "Si2–N3", "group": "NH(Si)", "length_ang": 1.721, "bond_order": 0.79, "charge": -1.18, "hydrogen_bonds_accepted": 0, "angle_from_the_leaving_atom": 91}, {"atoms": "Si2–N5", "group": "NH(Si)", "length_ang": 1.721, "bond_order": 0.79, "charge": -1.17, "hydrogen_bonds_accepted": 0, "angle_from_the_leaving_atom": 90}, {"atoms": "Si2–O11", "group": "OH₂", "length_ang": 1.73, "bond_order": 0.57, "charge": -0.77, "hydrogen_bonds_accepted": 0, "angle_from_the_leaving_atom": 85}], "other_changing_bonds": [{"atoms": "O11–H31", "length_ang": 1.186, "bond_order": 0.43}, {"atoms": "O12–H31", "length_ang": 1.228, "bond_order": 0.4}], "other_imaginary_modes_counted_as_real_per_cm": ["27i"]}, {"point": "intermediate 3", "what": "an adduct", "molecules": "Si₄H₁₄N₃OF + H₃O⁺ + 2 H₂O", "energy_without_thermal_terms_by_ωB97M-V_kJ_per_mol": -59.0, "note": "It's the same molecule as intermediate 5, but for its conformer and any protons away from the centre, with a like group named as the one that leaves. So no saddle need be crossed between them.", "centre": "Si2", "centre's_charge": 1.79, "centre's_neighbours": [{"atoms": "Si2–N7", "group": "NH₂(Si), which leaves", "length_ang": 2.0, "bond_order": 0.43, "charge": -0.93, "hydrogen_bonds_accepted": 0}, {"atoms": "Si2–F1", "group": "F", "length_ang": 1.739, "bond_order": 0.46, "charge": -0.6, "hydrogen_bonds_accepted": 1, "angle_from_the_leaving_atom": 176}, {"atoms": "Si2–N3", "group": "NH(Si)", "length_ang": 1.767, "bond_order": 0.7, "charge": -1.14, "hydrogen_bonds_accepted": 1, "angle_from_the_leaving_atom": 91}, {"atoms": "Si2–N5", "group": "NH(Si)", "length_ang": 1.72, "bond_order": 0.79, "charge": -1.17, "hydrogen_bonds_accepted": 0, "angle_from_the_leaving_atom": 92}, {"atoms": "Si2–O11", "group": "OH", "length_ang": 1.684, "bond_order": 0.68, "charge": -0.86, "hydrogen_bonds_accepted": 1, "angle_from_the_leaving_atom": 85}]}, {"point": "saddle 3", "what": "Between the two ends of its descents, H27 moves from O9 to N3.", "unstable_mode_per_cm": "899i", "that_mode_mostly_changes": ["N3–H27", "O9–H27"], "free_energy_at_25_C_kJ_per_mol": {"ωB97M-V": 29.2, "PBE0-D3(BJ)": 26.3, "r²SCAN-D4": 18.1, "LC-ωPBE-D3(BJ)": 26.9, "CCSD(T)": 33.3, "ωB97M-V in C-PCM": 34.6}, "energy_without_thermal_terms_by_ωB97M-V_kJ_per_mol": -53.1, "note": "By ωB97M-V, with the thermal terms, it lies under a neighbouring minimum, and so is no barrier from that side.", "centre": "Si2", "centre's_charge": 1.8, "centre's_neighbours": [{"atoms": "Si2–N7", "group": "NH₂(Si), which leaves", "length_ang": 1.99, "bond_order": 0.43, "charge": -0.93, "hydrogen_bonds_accepted": 0}, {"atoms": "Si2–F1", "group": "F", "length_ang": 1.729, "bond_order": 0.47, "charge": -0.6, "hydrogen_bonds_accepted": 1, "angle_from_the_leaving_atom": 176}, {"atoms": "Si2–N3", "group": "NH(Si)", "length_ang": 1.802, "bond_order": 0.63, "charge": -1.07, "hydrogen_bonds_accepted": 1, "angle_from_the_leaving_atom": 91}, {"atoms": "Si2–N5", "group": "NH(Si)", "length_ang": 1.713, "bond_order": 0.81, "charge": -1.17, "hydrogen_bonds_accepted": 0, "angle_from_the_leaving_atom": 92}, {"atoms": "Si2–O11", "group": "OH", "length_ang": 1.676, "bond_order": 0.7, "charge": -0.86, "hydrogen_bonds_accepted": 1, "angle_from_the_leaving_atom": 85}], "other_changing_bonds": [{"atoms": "N3–H27", "length_ang": 1.337, "bond_order": 0.39}, {"atoms": "O9–H27", "length_ang": 1.193, "bond_order": 0.45}]}, {"point": "intermediate 4", "what": "an adduct", "molecules": "Si₄H₁₅N₃OF⁺ + 3 H₂O", "free_energy_at_25_C_kJ_per_mol": {"ωB97M-V": 6.8, "PBE0-D3(BJ)": 9.9, "r²SCAN-D4": 7.8, "LC-ωPBE-D3(BJ)": 6.2, "CCSD(T)": 7.4, "ωB97M-V in C-PCM": 2.6}, "energy_without_thermal_terms_by_ωB97M-V_kJ_per_mol": -74.8, "note": "It's the same molecule as intermediate 6, but for its conformer and any protons away from the centre, with a like group named as the one that leaves. So no saddle need be crossed between them.", "centre": "Si2", "centre's_charge": 1.81, "centre's_neighbours": [{"atoms": "Si2–N7", "group": "NH₂(Si), which leaves", "length_ang": 1.98, "bond_order": 0.44, "charge": -0.94, "hydrogen_bonds_accepted": 0}, {"atoms": "Si2–F1", "group": "F", "length_ang": 1.701, "bond_order": 0.5, "charge": -0.62, "hydrogen_bonds_accepted": 0, "angle_from_the_leaving_atom": 177}, {"atoms": "Si2–N3", "group": "NH(Si)", "length_ang": 1.713, "bond_order": 0.8, "charge": -1.17, "hydrogen_bonds_accepted": 0, "angle_from_the_leaving_atom": 91}, {"atoms": "Si2–N5", "group": "NH₂(Si)", "length_ang": 1.854, "bond_order": 0.54, "charge": -0.96, "hydrogen_bonds_accepted": 0, "angle_from_the_leaving_atom": 89}, {"atoms": "Si2–O10", "group": "OH", "length_ang": 1.659, "bond_order": 0.74, "charge": -0.88, "hydrogen_bonds_accepted": 0, "angle_from_the_leaving_atom": 85}]}, {"point": "saddle 4", "what": "Between the two ends of its descents, Si2–N7 breaks.", "unstable_mode_per_cm": "98i", "that_mode_mostly_changes": ["Si2–N7"], "free_energy_at_25_C_kJ_per_mol": {"ωB97M-V": 19.3, "PBE0-D3(BJ)": 24.2, "r²SCAN-D4": 20.2, "LC-ωPBE-D3(BJ)": 24.4, "CCSD(T)": 20.6, "ωB97M-V in C-PCM": 18.4}, "energy_without_thermal_terms_by_ωB97M-V_kJ_per_mol": -47.5, "centre": "Si2", "centre's_charge": 1.87, "centre's_neighbours": [{"atoms": "Si2–N7", "group": "NH₂(Si), which leaves", "length_ang": 2.612, "bond_order": 0.16, "charge": -0.99, "hydrogen_bonds_accepted": 0}, {"atoms": "Si2–F1", "group": "F", "length_ang": 1.643, "bond_order": 0.57, "charge": -0.6, "hydrogen_bonds_accepted": 0, "angle_from_the_leaving_atom": 175}, {"atoms": "Si2–N3", "group": "NH₂(Si)", "length_ang": 1.817, "bond_order": 0.58, "charge": -0.98, "hydrogen_bonds_accepted": 0, "angle_from_the_leaving_atom": 80}, {"atoms": "Si2–N5", "group": "NH(Si)", "length_ang": 1.693, "bond_order": 0.83, "charge": -1.18, "hydrogen_bonds_accepted": 0, "angle_from_the_leaving_atom": 81}, {"atoms": "Si2–O12", "group": "OH", "length_ang": 1.611, "bond_order": 0.83, "charge": -0.9, "hydrogen_bonds_accepted": 0, "angle_from_the_leaving_atom": 83}], "other_imaginary_modes_counted_as_real_per_cm": ["26i"]}, {"point": "the products' complex", "molecules": "Si₃H₁₁N₂O₂F + SiH₆N⁺ + 2 H₂O", "free_energy_at_25_C_kJ_per_mol": {"ωB97M-V": -32.8, "PBE0-D3(BJ)": -28.8, "r²SCAN-D4": -36.3, "LC-ωPBE-D3(BJ)": -31.4, "CCSD(T)": -31.9}, "energy_without_thermal_terms_by_ωB97M-V_kJ_per_mol": -116.3, "centre": "Si2", "centre's_charge": 1.85, "centre's_neighbours": [{"atoms": "Si2–N7", "group": "NH₃(Si), which leaves", "length_ang": 3.976, "bond_order": 0, "charge": -0.79, "hydrogen_bonds_accepted": 0}, {"atoms": "Si2–F1", "group": "F", "length_ang": 1.71, "bond_order": 0.5, "charge": -0.63, "hydrogen_bonds_accepted": 0}, {"atoms": "Si2–N3", "group": "NH₂(Si)", "length_ang": 2.006, "bond_order": 0.4, "charge": -0.93, "hydrogen_bonds_accepted": 0}, {"atoms": "Si2–N5", "group": "NH(Si)", "length_ang": 1.746, "bond_order": 0.73, "charge": -1.17, "hydrogen_bonds_accepted": 1}, {"atoms": "Si2–O10", "group": "OH", "length_ang": 1.669, "bond_order": 0.7, "charge": -0.89, "hydrogen_bonds_accepted": 1}, {"atoms": "Si2–O12", "group": "OH", "length_ang": 1.671, "bond_order": 0.71, "charge": -0.91, "hydrogen_bonds_accepted": 0}]}], "barrier": {"at_25_C_kJ_per_mol": {"ωB97M-V": 46.6, "PBE0-D3(BJ)": 49.2, "r²SCAN-D4": 48.4, "LC-ωPBE-D3(BJ)": 50.2, "CCSD(T)": 46.7, "ωB97M-V in C-PCM": 43.8}, "range_over_the_methods_kJ_per_mol": 6.4, "that_range_as_percent_of_ωB97M-V's_barrier": 14, "by_ωB97M-V_it_runs": "from the separate reactants to saddle 1", "its_parts_by_ωB97M-V_kJ_per_mol": {"energy_in_a_vacuum": -54.1, "the_continuum": 35.5, "zero_point_energy": 10.6, "thermal_enthalpy": -0.2, "minus_T_times_entropy": 54.8}, "the_same_rise_by_the_structures'_B3LYP-D4_kJ_per_mol": 51.3}, "rates": [{"celsius": 25, "barrier_by_ωB97M-V_kJ_per_mol": 46.6, "log10_of_the_rate_per_second_with_1_mol_per_L_of_etchant": {"ωB97M-V": 4.6, "PBE0-D3(BJ)": 4.2, "r²SCAN-D4": 4.3, "LC-ωPBE-D3(BJ)": 4.0, "CCSD(T)": 4.6, "ωB97M-V in C-PCM": 5.1}, "log10_of_the_dilute_rate_constant_from_the_separate_reactants_by_ωB97M-V_L_per_mol_s": 4.6}, {"celsius": 80, "barrier_by_ωB97M-V_kJ_per_mol": 56.7, "log10_of_the_rate_per_second_with_1_mol_per_L_of_etchant": {"ωB97M-V": 4.5, "PBE0-D3(BJ)": 4.1, "r²SCAN-D4": 4.2, "LC-ωPBE-D3(BJ)": 3.9, "CCSD(T)": 4.5, "ωB97M-V in C-PCM": 4.9}}, {"celsius": 160, "barrier_by_ωB97M-V_kJ_per_mol": 71.1, "log10_of_the_rate_per_second_with_1_mol_per_L_of_etchant": {"ωB97M-V": 4.4, "PBE0-D3(BJ)": 4.1, "r²SCAN-D4": 4.2, "LC-ωPBE-D3(BJ)": 3.9, "CCSD(T)": 4.4, "ωB97M-V in C-PCM": 4.7}}], "another_path": {"mechanism": "associative: the centre takes a new group, and the bond breaks afterwards", "points": ["the reactants' complex", {"point": "saddle 5", "what": "Between the two ends of its descents, Si2–O11 forms.", "unstable_mode_per_cm": "76i", "that_mode_mostly_changes": ["Si2–O11"], "free_energy_at_25_C_kJ_per_mol": {"ωB97M-V": 49.3, "PBE0-D3(BJ)": 54.9, "r²SCAN-D4": 52.9, "LC-ωPBE-D3(BJ)": 53.8, "CCSD(T)": 51.4, "ωB97M-V in C-PCM": 45.4}, "energy_without_thermal_terms_by_ωB97M-V_kJ_per_mol": -22.3, "centre": "Si2", "centre's_charge": 1.85, "centre's_neighbours": [{"atoms": "Si2–N7", "group": "NH₂(Si), which leaves", "length_ang": 1.825, "bond_order": 0.57, "charge": -0.96, "hydrogen_bonds_accepted": 0}, {"atoms": "Si2–F1", "group": "F", "length_ang": 1.628, "bond_order": 0.6, "charge": -0.58, "hydrogen_bonds_accepted": 0, "angle_from_the_leaving_atom": 97}, {"atoms": "Si2–N3", "group": "NH(Si)", "length_ang": 1.689, "bond_order": 0.84, "charge": -1.18, "hydrogen_bonds_accepted": 0, "angle_from_the_leaving_atom": 112}, {"atoms": "Si2–N5", "group": "NH(Si)", "length_ang": 1.686, "bond_order": 0.85, "charge": -1.18, "hydrogen_bonds_accepted": 0, "angle_from_the_leaving_atom": 113}, {"atoms": "Si2–O11", "group": "OH₂", "length_ang": 2.674, "bond_order": 0.09, "charge": -0.77, "hydrogen_bonds_accepted": 0, "angle_from_the_leaving_atom": 77}]}, "intermediate 2", "saddle 2", "intermediate 3", "saddle 3", "intermediate 4", "saddle 4", "the products' complex"], "barrier_at_25_C_kJ_per_mol": {"ωB97M-V": 49.3, "PBE0-D3(BJ)": 54.9, "r²SCAN-D4": 52.9, "LC-ωPBE-D3(BJ)": 53.8, "CCSD(T)": 51.4, "ωB97M-V in C-PCM": 45.4}}, "other_minima": [{"point": "intermediate 5", "what": "an adduct", "molecules": "Si₄H₁₄N₃OF + H₃O⁺ + 2 H₂O", "free_energy_at_25_C_kJ_per_mol": {"ωB97M-V": 24.0, "PBE0-D3(BJ)": 25.3, "r²SCAN-D4": 20.0, "LC-ωPBE-D3(BJ)": 25.3, "CCSD(T)": 27.8, "ωB97M-V in C-PCM": 32.7}, "energy_without_thermal_terms_by_ωB97M-V_kJ_per_mol": -57.6, "note": "It's the same molecule as intermediate 3, but for its conformer and any protons away from the centre, with a like group named as the one that leaves. So no saddle need be crossed between them.", "centre": "Si2", "centre's_charge": 1.79, "centre's_neighbours": [{"atoms": "Si2–N7", "group": "NH(Si), which leaves", "length_ang": 1.726, "bond_order": 0.78, "charge": -1.18, "hydrogen_bonds_accepted": 0}, {"atoms": "Si2–F1", "group": "F", "length_ang": 1.722, "bond_order": 0.47, "charge": -0.62, "hydrogen_bonds_accepted": 0, "angle_from_the_leaving_atom": 91}, {"atoms": "Si2–N3", "group": "NH₂(Si)", "length_ang": 2.012, "bond_order": 0.42, "charge": -0.94, "hydrogen_bonds_accepted": 0, "angle_from_the_leaving_atom": 91}, {"atoms": "Si2–N5", "group": "NH(Si)", "length_ang": 1.728, "bond_order": 0.77, "charge": -1.18, "hydrogen_bonds_accepted": 0, "angle_from_the_leaving_atom": 124}, {"atoms": "Si2–O12", "group": "OH", "length_ang": 1.709, "bond_order": 0.62, "charge": -0.84, "hydrogen_bonds_accepted": 1, "angle_from_the_leaving_atom": 119}]}, {"point": "intermediate 6", "what": "an adduct", "molecules": "Si₄H₁₅N₃OF⁺ + 3 H₂O", "energy_without_thermal_terms_by_ωB97M-V_kJ_per_mol": -73.5, "note": "It's the same molecule as intermediate 4, but for its conformer and any protons away from the centre, with a like group named as the one that leaves. So no saddle need be crossed between them.", "centre": "Si2", "centre's_charge": 1.81, "centre's_neighbours": [{"atoms": "Si2–N7", "group": "NH(Si), which leaves", "length_ang": 1.709, "bond_order": 0.82, "charge": -1.17, "hydrogen_bonds_accepted": 0}, {"atoms": "Si2–F1", "group": "F", "length_ang": 1.708, "bond_order": 0.49, "charge": -0.61, "hydrogen_bonds_accepted": 0, "angle_from_the_leaving_atom": 92}, {"atoms": "Si2–N3", "group": "NH₂(Si)", "length_ang": 1.963, "bond_order": 0.46, "charge": -0.94, "hydrogen_bonds_accepted": 0, "angle_from_the_leaving_atom": 92}, {"atoms": "Si2–N5", "group": "NH₂(Si)", "length_ang": 1.861, "bond_order": 0.54, "charge": -0.95, "hydrogen_bonds_accepted": 0, "angle_from_the_leaving_atom": 118}, {"atoms": "Si2–O12", "group": "OH", "length_ang": 1.668, "bond_order": 0.72, "charge": -0.86, "hydrogen_bonds_accepted": 1, "angle_from_the_leaving_atom": 127}]}], "net_reaction": {"about": "That bond's reaction with the neutral reagent, between separate molecules in the continuum with no explicit water, each at 1 mol/L but for water, which is pure. Against eight measured equilibria, ωB97M-V's net reactions are 28 kJ/mol (109%) too favourable for the four in which HF replaces a borate's OH, and 6 (47%) off on average for the rest.", "smiles": "F[Si](N[SiH3])(N[SiH3])N[SiH3] + O >> N[SiH3] + O[Si](F)(N[SiH3])N[SiH3]", "free_energy_at_25_C_kJ_per_mol": {"ωB97M-V": -34.7, "PBE0-D3(BJ)": -30.3, "r²SCAN-D4": -37.9, "LC-ωPBE-D3(BJ)": -27.7, "CCSD(T)": -34.3, "ωB97M-V in C-PCM": -39.2}, "energy_without_thermal_terms_by_ωB97M-V_kJ_per_mol": -17.3}, "other_saddles_or_held_points": {"about": "These are the structures' own B3LYP-D4 energies, with no thermal terms, above the reactants' complex. None is on the paths above.", "list": [{"between": ["the products' complex", "an adduct"], "is_a_saddle": true, "energy_kJ_per_mol": -7.5, "changing_bonds_ang": ["Si–N 2.97"]}, {"between": ["intermediate 5", "intermediate 4"], "is_a_saddle": true, "energy_kJ_per_mol": 2.7, "changing_bonds_ang": ["N–H 1.33", "O–H 1.19"]}, {"between": ["intermediate 6", "an adduct"], "is_a_saddle": true, "energy_kJ_per_mol": 2.8, "changing_bonds_ang": ["Si–O 2.88"]}, {"between": ["an adduct", "an adduct"], "is_a_saddle": true, "energy_kJ_per_mol": 4.2, "changing_bonds_ang": ["N–H 1.64", "O–H 1.03", "O–H 1.23", "O–H 1.04", "O–H 1.19", "O–H 1.55"]}, {"between": ["intermediate 5", "intermediate 1"], "is_a_saddle": true, "energy_kJ_per_mol": 4.9, "changing_bonds_ang": ["O–H 1.23", "O–H 1.18"]}, {"between": ["an adduct", "an adduct"], "is_a_saddle": true, "energy_kJ_per_mol": 5.4, "changing_bonds_ang": ["N–H 1.64", "O–H 1.22", "O–H 1.03", "O–H 1.54", "O–H 1.04", "O–H 1.20"]}, {"between": ["intermediate 4", "an adduct"], "is_a_saddle": true, "energy_kJ_per_mol": 6.4, "changing_bonds_ang": ["Si–O 2.99"]}, {"between": ["the products' complex", "intermediate 3"], "is_a_saddle": true, "energy_kJ_per_mol": 10.9, "changing_bonds_ang": ["Si–N 2.63"]}, {"between": ["intermediate 4", "intermediate 1"], "is_a_saddle": true, "energy_kJ_per_mol": 22.5, "changing_bonds_ang": ["N–H 1.41", "O–H 1.54", "O–H 1.14", "O–H 1.03"]}]}, "starts_in_the_search": 9697, "series": ["SiF–NHSiH₃, with F or NHSiH₃ on the centre, in which what changes is the number of NHSiH₃ groups on the centre", "Si(NHSiH₃)₂F–NHSiH₃ with each etchant"], "structures_ang": {"the separate cluster": ["F 2.335 0.497 1.567", "Si 1.005 0.212 0.675", "N 0.763 -1.472 0.594", "Si -0.725 -2.318 0.884", "N 1.253 0.856 -0.883", "Si 0.947 0.055 -2.392", "N -0.323 0.971 1.425", "Si -1.495 1.994 0.653", "H 1.566 -2.056 0.354", "H -1.124 -2.294 2.315", "H -0.524 -3.727 0.468", "H -1.836 -1.725 0.099", "H 1.613 1.810 -0.951", "H 1.922 -1.033 -2.667", "H 1.054 1.072 -3.465", "H -0.410 -0.544 -2.410", "H -0.460 0.817 2.426", "H -0.924 3.302 0.241", "H -2.584 2.236 1.629", "H -2.053 1.347 -0.560"], "the reactants' complex": ["F 0.885 -1.626 -0.900", "Si 0.049 -0.233 -1.087", "N 0.136 0.130 -2.747", "Si -1.030 0.867 -3.802", "N -1.545 -0.521 -0.522", "Si -2.516 0.673 0.320", "N 0.766 0.980 -0.143", "Si 1.406 2.489 -0.715", "O 0.911 -1.673 2.807", "O -1.229 -2.463 1.655", "O 0.676 0.905 2.917", "O 2.817 -2.037 1.125", "H 1.025 -0.111 -3.194", "H -0.417 2.001 -4.537", "H -2.152 1.358 -2.970", "H -1.556 -0.095 -4.805", "H -2.096 -1.184 -1.075", "H -2.044 0.815 1.717", "H -3.911 0.173 0.313", "H -2.462 2.005 -0.328", "H 0.807 0.857 0.875", "H 0.405 3.236 -1.518", "H 2.611 2.305 -1.564", "H 1.774 3.289 0.478", "H 0.054 -2.021 2.349", "H 1.692 -1.847 2.164", "H 0.815 -0.665 2.896", "H -1.159 -3.361 1.294", "H -1.337 -1.873 0.872", "H -0.222 1.201 3.137", "H 1.260 1.350 3.552", "H 3.232 -2.914 1.167", "H 2.352 -2.010 0.268"], "saddle 1": ["F 2.156 0.362 -0.928", "Si 0.549 0.526 -0.801", "N 0.085 -1.223 -0.604", "Si 0.285 -2.334 -2.042", "N 0.316 1.401 0.619", "Si 1.445 1.794 1.888", "N 0.067 1.077 -2.321", "Si 1.049 1.587 -3.671", "O -0.501 -1.144 3.442", "O 1.301 -2.150 1.671", "O -2.181 0.527 -0.525", "O -2.692 0.044 2.152", "H -0.909 -1.217 -0.326", "H 0.228 -3.706 -1.504", "H 1.597 -2.019 -2.635", "H -0.834 -2.042 -2.955", "H -0.621 1.787 0.746", "H 2.424 0.693 2.027", "H 0.679 1.966 3.144", "H 2.188 3.051 1.611", "H -0.936 1.223 -2.439", "H 0.117 2.028 -4.734", "H 1.950 2.707 -3.299", "H 1.888 0.471 -4.169", "H -1.255 -0.702 2.989", "H 0.693 -1.762 2.354", "H -0.151 -0.478 4.054", "H 2.153 -1.709 1.809", "H 0.600 -1.616 0.245", "H -2.483 0.339 0.394", "H -2.849 0.138 -1.109", "H -3.471 -0.507 2.329", "H -2.887 0.889 2.589"], "intermediate 1": ["F -0.228 -1.168 -1.645", "Si -0.082 0.274 -0.728", "N -0.596 -0.689 0.797", "Si -1.313 -2.350 0.600", "N 1.607 0.336 -1.000", "Si 2.573 -0.850 -1.819", "N -1.379 1.010 -1.567", "Si -2.271 0.359 -2.905", "O -2.179 1.715 1.799", "O 1.938 1.743 2.139", "O 0.049 1.801 0.384", "O 1.828 -0.995 2.311", "H -1.244 -0.103 1.351", "H -2.455 -2.255 -0.324", "H -0.248 -3.256 0.143", "H -1.770 -2.726 1.956", "H 2.127 1.129 -0.630", "H 3.979 -0.381 -1.733", "H 2.219 -1.003 -3.252", "H 2.487 -2.189 -1.183", "H -1.610 1.973 -1.327", "H -1.412 0.039 -4.072", "H -3.242 1.407 -3.314", "H -3.027 -0.866 -2.548", "H 1.797 -1.412 3.186", "H -3.007 2.042 1.412", "H -2.161 2.065 2.704", "H -0.782 1.977 0.910", "H 2.798 2.058 1.821", "H 0.820 1.825 1.053", "H 2.040 0.769 2.266", "H 0.251 -0.782 1.405", "H 2.493 -1.498 1.812"], "intermediate 2": ["F 1.102 0.336 -2.024", "Si -0.051 0.250 -0.752", "N -0.980 -0.901 -1.619", "Si -0.610 -1.588 -3.167", "N -0.127 1.963 -0.667", "Si 0.675 3.090 -1.716", "N 1.302 -0.490 0.318", "Si 2.136 0.648 1.473", "O -1.974 -2.141 1.631", "O -1.680 1.933 2.488", "O 0.627 -2.929 1.759", "O -1.205 0.116 0.685", "H -1.858 -1.210 -1.206", "H -1.700 -2.550 -3.474", "H -0.561 -0.582 -4.258", "H 0.678 -2.326 -3.172", "H -0.773 2.388 -0.005", "H 0.253 4.445 -1.274", "H 0.295 2.930 -3.142", "H 2.153 3.010 -1.624", "H 2.015 -0.877 -0.316", "H 1.095 1.250 2.321", "H 2.849 1.639 0.649", "H 3.069 -0.183 2.260", "H -2.494 -2.673 1.008", "H 0.959 -1.318 0.852", "H -1.096 -2.589 1.698", "H -0.873 2.397 2.767", "H -2.268 2.632 2.158", "H 1.007 -3.006 2.649", "H 0.933 -3.718 1.283", "H -1.544 -0.780 1.039", "H -1.355 0.834 1.379"], "saddle 2": ["F 1.659 0.443 0.504", "Si 0.202 0.727 -0.343", "N 0.824 0.034 -1.790", "Si 2.350 -0.769 -1.960", "N 0.221 2.393 0.089", "Si 1.396 3.176 1.097", "N -1.610 0.963 -1.211", "Si -2.969 1.695 -0.262", "O 0.333 -3.770 0.516", "O 0.812 -1.788 2.457", "O -0.615 -0.376 0.711", "O -1.721 -2.315 -0.195", "H 0.247 0.029 -2.628", "H 2.488 -1.933 -1.047", "H 2.417 -1.268 -3.358", "H 3.513 0.125 -1.732", "H -0.437 3.034 -0.350", "H 1.448 2.589 2.459", "H 0.973 4.596 1.214", "H 2.772 3.152 0.537", "H -1.903 0.041 -1.563", "H -2.737 3.153 -0.261", "H -4.228 1.361 -0.961", "H -2.949 1.132 1.098", "H 0.625 -3.156 1.227", "H -1.471 1.518 -2.067", "H 1.023 -3.707 -0.164", "H 0.416 -1.949 3.329", "H 1.717 -1.486 2.636", "H -0.046 -0.789 1.422", "H -1.230 -1.290 0.269", "H -1.004 -2.998 0.018", "H -2.515 -2.566 0.306"], "intermediate 3": ["F 1.318 0.275 1.042", "Si 0.018 0.574 -0.074", "N 0.731 -0.576 -1.212", "Si 2.472 -0.639 -1.471", "N 0.410 2.248 -0.125", "Si 1.575 3.079 0.853", "N -1.559 0.846 -1.274", "Si -3.025 1.609 -0.523", "O 0.157 -2.965 -0.062", "O 1.387 -2.326 2.104", "O -1.117 -0.033 1.011", "O -2.302 -2.466 0.425", "H 0.240 -0.655 -2.105", "H 3.118 -1.502 -0.456", "H 2.678 -1.231 -2.815", "H 3.096 0.704 -1.429", "H -0.091 2.852 -0.774", "H 1.310 2.925 2.306", "H 1.464 4.520 0.509", "H 2.973 2.650 0.602", "H -1.842 -0.071 -1.645", "H -2.582 2.584 0.489", "H -3.754 2.292 -1.615", "H -3.841 0.524 0.048", "H 0.654 -2.840 0.828", "H -1.262 1.372 -2.106", "H 0.369 -2.098 -0.574", "H 2.273 -2.707 2.214", "H 1.533 -1.385 1.880", "H -0.771 -0.223 1.896", "H -2.085 -1.545 0.704", "H -0.850 -2.902 0.148", "H -2.697 -2.891 1.203"], "saddle 3": ["F 1.310 0.277 1.077", "Si 0.003 0.566 -0.018", "N 0.717 -0.644 -1.147", "Si 2.483 -0.625 -1.434", "N 0.421 2.223 -0.145", "Si 1.602 3.081 0.796", "N -1.566 0.802 -1.220", "Si -3.024 1.613 -0.492", "O 0.191 -2.909 -0.152", "O 1.398 -2.355 2.148", "O -1.119 -0.041 1.068", "O -2.367 -2.444 0.336", "H 0.240 -0.678 -2.054", "H 3.146 -1.427 -0.387", "H 2.686 -1.250 -2.760", "H 3.001 0.758 -1.439", "H -0.083 2.810 -0.807", "H 1.343 2.978 2.254", "H 1.498 4.509 0.399", "H 2.992 2.627 0.547", "H -1.865 -0.126 -1.549", "H -2.561 2.602 0.496", "H -3.734 2.278 -1.606", "H -3.855 0.554 0.106", "H 0.645 -2.859 0.743", "H -1.272 1.291 -2.076", "H 0.432 -1.849 -0.643", "H 2.283 -2.729 2.279", "H 1.546 -1.414 1.932", "H -0.772 -0.253 1.948", "H -2.128 -1.561 0.695", "H -0.796 -2.890 0.037", "H -2.795 -2.916 1.067"], "intermediate 4": ["F 1.958 0.507 -0.638", "Si 0.261 0.411 -0.701", "N 0.140 2.062 -1.140", "Si 1.456 3.137 -1.517", "N 0.239 0.059 1.120", "Si 0.181 1.500 2.229", "N -1.709 0.207 -0.737", "Si -2.438 -0.091 -2.369", "O -1.795 -1.958 1.178", "O 0.274 -0.946 -1.655", "O 0.328 -3.645 1.008", "O 2.326 -1.806 1.695", "H -0.781 2.478 -1.274", "H 2.343 3.386 -0.354", "H 0.836 4.424 -1.921", "H 2.291 2.642 -2.639", "H 1.093 -0.502 1.344", "H 1.371 2.318 1.939", "H -1.081 2.206 1.935", "H 0.201 0.960 3.602", "H -1.954 -0.599 -0.131", "H -2.448 -1.547 -2.595", "H -1.645 0.636 -3.378", "H -3.818 0.441 -2.317", "H -2.311 -2.138 1.978", "H -2.164 1.012 -0.288", "H -1.092 -2.657 1.133", "H 1.084 -3.048 1.213", "H 1.150 -1.254 -1.932", "H 0.479 -3.938 0.096", "H 3.132 -1.779 1.155", "H 2.638 -1.887 2.611", "H -0.543 -0.592 1.352"], "saddle 4": ["F 0.865 -0.064 -2.363", "Si -0.051 -0.222 -1.009", "N 1.280 0.148 0.171", "Si 2.225 -1.257 0.855", "N -0.437 -1.860 -1.192", "Si 0.008 -2.913 -2.516", "N -1.334 -0.587 1.237", "Si -3.082 -0.498 1.057", "O -1.470 3.012 0.535", "O 0.352 1.820 2.227", "O 3.319 1.610 -1.071", "O -1.103 0.986 -1.187", "H 1.984 0.755 -0.330", "H 1.294 -2.071 1.655", "H 2.773 -1.991 -0.299", "H 3.283 -0.649 1.684", "H -0.265 2.396 1.721", "H 1.480 -3.032 -2.644", "H -0.570 -4.240 -2.200", "H -0.533 -2.437 -3.812", "H -0.975 0.125 1.881", "H -3.471 -1.330 -0.106", "H -3.800 -1.001 2.257", "H -3.449 0.916 0.833", "H 3.091 1.933 -1.957", "H -2.379 3.081 0.871", "H 3.577 2.405 -0.578", "H 1.030 2.410 2.588", "H -1.036 -2.302 -0.501", "H 0.945 0.756 0.965", "H -1.017 -1.487 1.609", "H -1.276 3.879 0.142", "H -1.257 1.709 -0.525"], "the products' complex": ["F -0.932 1.012 -2.373", "Si 0.380 0.334 -1.509", "N 1.943 -0.401 -0.490", "Si 2.997 0.812 0.338", "N -0.302 -1.267 -1.655", "Si -1.504 -1.692 -2.847", "N -0.800 0.189 2.284", "Si 0.337 -0.396 3.585", "O -1.884 3.128 -0.175", "O 0.099 1.262 -0.150", "O -1.872 -1.851 0.745", "O 1.513 0.856 -2.620", "H 2.502 -0.966 -1.141", "H 2.429 1.049 1.678", "H 4.345 0.211 0.455", "H 3.051 2.045 -0.464", "H -1.328 -1.652 -0.055", "H -1.594 -3.176 -2.841", "H -2.835 -1.141 -2.500", "H -1.156 -1.256 -4.223", "H -1.515 0.839 2.638", "H 1.284 -1.289 2.893", "H -0.505 -1.106 4.565", "H 0.985 0.800 4.151", "H -1.307 -0.614 1.821", "H -2.720 2.784 -0.529", "H -1.602 -2.743 1.015", "H -0.327 0.668 1.479", "H 0.315 -2.048 -1.426", "H 1.597 -1.070 0.209", "H -2.101 3.409 0.728", "H -0.631 1.928 -0.219", "H 1.138 1.341 -3.369"], "saddle 5": ["F 1.666 -1.090 -1.182", "Si 0.383 -0.892 -0.199", "N -0.578 -2.228 -0.577", "Si -0.196 -3.579 -1.615", "N 1.037 -0.638 1.333", "Si 0.509 -1.049 2.942", "N -0.241 0.647 -0.957", "Si -1.379 0.485 -2.377", "O -1.237 2.284 1.180", "O 1.381 2.964 1.402", "O -1.823 -0.394 1.228", "O 2.091 2.235 -1.221", "H -1.452 -2.323 -0.061", "H 1.008 -4.309 -1.147", "H -1.369 -4.482 -1.581", "H 0.052 -3.128 -3.005", "H 1.976 -0.232 1.303", "H -0.303 -2.285 2.922", "H 1.744 -1.286 3.732", "H -0.250 0.036 3.608", "H -0.697 1.246 -0.229", "H -0.721 -0.412 -3.344", "H -2.639 -0.065 -1.852", "H -1.545 1.852 -2.907", "H 0.598 1.213 -1.233", "H -0.312 2.606 1.342", "H -1.761 3.062 0.938", "H 1.709 2.712 0.510", "H 1.822 2.353 2.012", "H -2.697 -0.596 0.863", "H -1.822 0.575 1.379", "H 2.917 1.743 -1.356", "H 2.128 2.972 -1.851"], "intermediate 5": ["F 0.332 -1.467 -1.732", "Si -0.337 -0.878 -0.258", "N -0.978 -0.192 1.522", "Si -0.243 -0.909 3.008", "N -0.951 0.532 -1.045", "Si -0.780 0.929 -2.717", "N -1.237 -2.337 -0.050", "Si -1.270 -3.681 -1.139", "O 2.063 1.650 0.812", "O 2.578 2.620 -1.508", "O -0.128 2.690 1.723", "O 1.220 -0.757 0.437", "H -0.803 0.828 1.557", "H -1.227 -0.748 4.103", "H 0.025 -2.339 2.772", "H 0.984 -0.148 3.306", "H 3.516 2.545 -1.750", "H -1.364 -0.078 -3.637", "H -1.484 2.220 -2.932", "H 0.641 1.121 -3.123", "H -1.867 -2.429 0.744", "H -1.771 -3.333 -2.494", "H -2.201 -4.681 -0.552", "H 0.056 -4.331 -1.303", "H -0.075 3.107 2.598", "H 2.279 2.035 -0.114", "H -0.540 3.353 1.144", "H 2.100 2.122 -2.194", "H -1.469 1.217 -0.500", "H -2.001 -0.275 1.548", "H 1.246 2.136 1.173", "H 1.772 0.678 0.677", "H 1.912 -1.201 -0.078"], "intermediate 6": ["F 0.520 -1.290 -1.838", "Si -0.062 -0.789 -0.313", "N -0.654 -0.102 1.428", "Si -0.078 -1.019 2.889", "N -0.449 0.856 -1.091", "Si -1.101 0.853 -2.799", "N -1.278 -1.990 -0.324", "Si -1.447 -3.301 -1.458", "O 2.665 1.556 1.198", "O 1.885 2.343 -1.304", "O 0.229 2.607 2.056", "O 1.453 -0.888 0.379", "H -0.343 0.882 1.565", "H -1.084 -0.786 3.948", "H -0.009 -2.450 2.544", "H 1.228 -0.459 3.273", "H 0.455 1.414 -1.134", "H -2.064 -0.253 -2.920", "H -1.768 2.163 -2.949", "H 0.047 0.730 -3.711", "H -1.952 -2.021 0.438", "H -1.782 -2.841 -2.827", "H -2.562 -4.142 -0.955", "H -0.223 -4.135 -1.539", "H -0.084 3.340 1.501", "H 2.310 2.115 -0.439", "H 0.042 2.881 2.967", "H 2.477 1.983 -1.983", "H -1.069 1.429 -0.504", "H -1.681 -0.039 1.440", "H 1.889 1.989 1.616", "H 2.350 0.644 1.029", "H 2.140 -1.276 -0.184"]}, "run_times": ["search by a learned potential (OrbMol-v2) plus a model of solvation (33 atoms): 862 s on 32 vCPUs (Intel Xeon).", "convergence of saddles, with the descents to their ends, by B3LYP-D4 in C-PCM water, in PySCF, 15 runs (33 atoms): 468 to 2,110 s each on 16 vCPUs (AMD EPYC, Intel Xeon).", "relaxation of the lowest candidates by B3LYP-D4 in C-PCM water, in PySCF, 9 runs (33 atoms): 253 to 732 s each on 16 vCPUs (AMD EPYC, Intel Xeon).", "vibrations by B3LYP-D4 in C-PCM water, in PySCF, 13 runs (33 atoms): 771 to 1,129 s each on 32 vCPUs (AMD EPYC, Intel Xeon).", "def2-TZVPD single points in PySCF, in four functionals in SMD water, and in ωB97M-V also in C-PCM and a vacuum, 20 runs (33 atoms): 594 to 1,174 s each on 8 vCPUs (AMD EPYC, Intel Xeon).", "search by a learned potential (OrbMol-v2) plus a model of solvation, 4 runs (13 to 20 atoms): 116 to 310 s each on 16 vCPUs (AMD EPYC, Intel Xeon).", "relaxation of the lowest candidates by B3LYP-D4 in C-PCM water, in PySCF (20 atoms): 279 s on 8 vCPUs (AMD EPYC).", "vibrations by B3LYP-D4 in C-PCM water, in PySCF, 2 runs (16 to 20 atoms): 175 to 279 s each on 16 vCPUs (AMD EPYC).", "relaxation of the lowest candidates by B3LYP-D4 in C-PCM water, in PySCF, 4 runs (3 to 16 atoms): 17 to 262 s each on 4 vCPUs (AMD EPYC, Intel Xeon).", "vibrations by B3LYP-D4 in C-PCM water, in PySCF, 3 runs (3 to 13 atoms): 7 to 149 s each on 4 vCPUs (AMD EPYC, Intel Xeon).", "search by a learned potential (OrbMol-v2) plus a model of solvation, 2 runs (3 to 7 atoms): 10 to 22 s each on 4 vCPUs (AMD EPYC).", "def2-TZVPD single points in PySCF, in four functionals in SMD water, and in ωB97M-V also in C-PCM and a vacuum, 5 runs (3 to 20 atoms): 18 to 386 s each on 4 vCPUs (AMD EPYC)."]}